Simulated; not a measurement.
{"formula": "InSbO4", "space_group": "Cmmm", "property": "relaxed structure and formation energy", "method": {"name": "r²SCAN", "program": "dft", "known_error": "On oxides and halides in our tests, it missed measured formation enthalpies by 0.07 eV per atom and volumes by 1% on average. Its competing phases and elements may have used any of our builds. Put on one zero, their energies agreed within 0.13 meV per atom in nine of ten, but about one magnetic run in fifty ended in another state."}, "notes": ["A learned potential took the relaxation's first steps, and DFT finished it. No distortion of lower symmetry was looked for, except any that an order of spins or orbitals brings, so the crystal may be unstable against one.", "The values with spin–orbit coupling rest on a further run, with no atom moved. All the others leave it out.", "The hull is built from a list of measured and predicted phases of these elements, in the same method. Most of those were relaxed by a learned potential and then loosely by DFT, which in a few left the potential's cell as it was.", "A label such as O1 counts that element's sites, in the structure's order.", "The gap of an oxide of Zn, Cd, In or tetravalent Sn in r²SCAN is often half the real one."], "values": {"formation_energy_eV_per_atom": -1.699, "energy_above_hull_meV_per_atom": 24, "cohesive_energy_eV_per_atom": 4.42, "band_gap_eV": 1.42, "gap_is_direct": true, "least_direct_gap_eV": 1.42, "density_g_per_cm3": 6.76, "volume_Å3_per_atom": 12.31, "magnetic_order": "none", "formation_energy_with_spin_orbit_eV_per_atom": -1.691, "band_gap_with_spin_orbit_eV": 1.42, "least_direct_gap_with_spin_orbit_eV": 1.42, "dimensions_of_bonding": 3, "is_polar": false, "nearest_neighbours_Å": {"Sb–O": 1.94, "In–O": 2.11}, "neighbours": {"In": "6 O (4 at 2.11 and 2 at 2.21 Å) [InO₆ octahedron, angles 82 to 98°]", "Sb": "6 O (2 at 1.94 and 4 at 2.04 Å) [SbO₆ octahedron, angles 77 to 103°]", "O1": "1 Sb at 1.94 Å and 2 In at 2.11 Å", "O2": "2 Sb at 2.04 Å and 1 In at 2.21 Å"}, "shortest_distances_of_other_pairs_Å": {"In–In": 3.19, "Sb–Sb": 3.19, "In–Sb": 3.69}, "lowest_mixture_of_other_formulas": [{"formula": "In11Sb3O24", "space_group": "P1", "share_of_atoms": 0.576, "formation_energy_eV_per_atom": -1.772, "structure_is_from": "the Materials Project"}, {"formula": "Sb2O5", "space_group": "C2/c", "share_of_atoms": 0.424, "formation_energy_eV_per_atom": -1.415}], "energy_above_that_mixture_meV_per_atom": -79}, "measured": ["Measured on InSbO4 (tetragonal, P42/mnm): density 6.89 g/cm³ (calculated from lattice parameters).", "Measured on InSbO4 (monoclinic): density 6.89 g/cm³."], "structure": {"cell": {"a": 6.657, "b": 6.964, "c": 3.187}, "sites": [["In", "2a", 0, 0, 0], ["Sb", "2c", 0.5, 0, 0.5], ["O", "4h", 0.2083, 0, 0.5], ["O", "4i", 0, 0.3173, 0]], "relaxed_in": "r²SCAN", "before_relaxation": {"source": "a calculated one from the Open Quantum Materials Database", "space_group": "Cmmm", "cell": {"a": 6.685, "b": 6.982, "c": 3.211}, "sites": [["In", "2a", 0, 0, 0], ["Sb", "2c", 0.5, 0, 0.5], ["O", "4h", 0.2073, 0, 0.5], ["O", "4i", 0, 0.3168, 0]]}}, "notes_on_the_results": {"notes": ["Through its 6 O, In shares edges with 2 In, and corners with 8 Sb. Through its 6 O, Sb shares edges with 2 Sb, and corners with 8 In.", "The formation energy is relative to tetragonal In, rhombohedral Sb and O₂ molecules.", "The crystal lies 24 meV per atom above another structure of this formula, one from Alexandria in space group P2_1/c. That structure has a formation energy of −1.723 eV per atom and 12.2 Å³ per atom, and is listed with 12 atoms in its primitive cell. On its own mesh of k-points, that structure's gap is 1.7 eV in r²SCAN.", "The relaxed crystal is itself among the listed phases, one built by analogy with a form of GaSbO₄.", "No moments survive from a start with parallel spins.", "The band gap is direct, at Γ."]}, "run_times": {"relaxation_and_ground_state": ["The learned potential PET-MAD, first guess at the structure, which DFT may not use (6 atoms): 11 s on 4 vCPUs (Intel Xeon).", "r²SCAN single point, 3 runs (6 atoms): from 5 s (72 k-points) to 7 s (512 k-points) on 4 vCPUs (AMD EPYC), summing to 19 s.", "r²SCAN relaxation (6 atoms, 128 k-points, 5 steps): 9 s on 4 vCPUs (AMD EPYC).", "r²SCAN single point with band energies, 2 runs (6 atoms, 128 k-points): 5 s (bands at 4 k-points) and 10 s (bands at 141 k-points) on 4 vCPUs (AMD EPYC).", "r²SCAN+SOC single point with band energies (6 atoms, 72 k-points, bands at 10 k-points): 7 s on 4 vCPUs (AMD EPYC).", "Together these used 4.1 vCPU-minutes."]}}